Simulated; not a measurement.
{"formula": "C12H36Cl2P4W", "space_group": "I-42m", "property": "electric field gradients and quadrupole couplings", "method": {"name": "r²SCAN+rVV10", "program": "dft", "known_error": "In our tests on 74 crystals, none a known magnet or with a U, 83 quadrupole couplings lay typically 10% from the measured ones, but small ones can be far off, and in four salts with nearly degenerate d orbitals Fe's Mössbauer splittings were mostly 1.6 to 3 times too large."}, "notes": ["The gradients are for atoms at rest. Vzz is the tensor's principal value of largest size. A coupling is the size of eQVzz/h, for the isotope's tabulated quadrupole moment Q (Stone, IAEA, INDC(NDS)-0833, 2021). A site's number counts its element's sites in the structure's order.", "Spin–orbit coupling is left out, which can move the gradients at and beside W. In our tests it moved some heavy elements' by next to nothing, and Bi's in Bi₂Se₃ by over half.", "We haven't compared a gradient at W with measurement, so the known error doesn't cover it.", "The gradients are those of the magnetic state, whose order, uneven filling of the orbitals or slight distortion can give a site a gradient or an asymmetry that the structure's symmetry forbids. Where it makes a site's atoms differ, the largest is given. An NQR line leaves out the hyperfine field of that order, which would split it.", "Our tests had no ²H. Where water or a CH₃, NH₃ or NH₄ group turns, a measured coupling is an average, and can be far smaller.", "The remaining notes are on the crystal's structure and ground state.", "Without a U, the gap in r²SCAN+rVV10 of a compound with moments on an open d shell can be several times too narrow.", "With spin–orbit coupling a gap in r²SCAN+rVV10 is usually too narrow, so it needn't be nearer the real one than the gap without.", "The magnetic orders were compared without spin–orbit coupling, which is strong on W, and can change which is lowest.", "r²SCAN+rVV10 can choose the wrong magnetic order, or give one to a crystal that really has none."], "caution": "Some of these results are doubtful; see the notes after them.", "values": {"sites": {"W": {"Vzz_1e21_V_per_m2": 47.4, "asymmetry": 0.0}, "C1": {"Vzz_1e21_V_per_m2": 0.49, "asymmetry": 0.07}, "C2": {"Vzz_1e21_V_per_m2": 0.44, "asymmetry": 0.82}, "P": {"Vzz_1e21_V_per_m2": -9.22, "asymmetry": 0.01}, "H1": {"Vzz_1e21_V_per_m2": 2.82, "asymmetry": 0.01, "isotope": "2H", "quadrupole_coupling_size_MHz": 0.195, "highest_NQR_line_MHz": 0.146}, "H2": {"Vzz_1e21_V_per_m2": 2.95, "asymmetry": 0.01, "isotope": "2H", "quadrupole_coupling_size_MHz": 0.204, "highest_NQR_line_MHz": 0.154}, "H3": {"Vzz_1e21_V_per_m2": 2.82, "asymmetry": 0.01, "isotope": "2H", "quadrupole_coupling_size_MHz": 0.195, "highest_NQR_line_MHz": 0.147}, "H4": {"Vzz_1e21_V_per_m2": 2.76, "asymmetry": 0.01, "isotope": "2H", "quadrupole_coupling_size_MHz": 0.191, "highest_NQR_line_MHz": 0.144}, "H5": {"Vzz_1e21_V_per_m2": 2.87, "asymmetry": 0.01, "isotope": "2H", "quadrupole_coupling_size_MHz": 0.198, "highest_NQR_line_MHz": 0.149}, "Cl": {"Vzz_1e21_V_per_m2": 10.9, "asymmetry": 0.14, "Vzz_axis": "along c (towards a neighbouring W)", "isotope": "35Cl", "quadrupole_coupling_size_MHz": 21.6, "highest_NQR_line_MHz": 10.8}}}, "structure": {"cell": {"a": 9.37, "c": 11.925}, "sites": [["W", "2a", 0, 0, 0], ["C", "8i", 0.2295, 0.2295, 0.4159], ["C", "16j", 0.1287, 0.3371, 0.1193], ["P", "8i", 0.1833, 0.1833, 0.0345], ["H", "8i", 0.1508, 0.1508, 0.4436], ["H", "16j", 0.0547, 0.404, 0.0725], ["H", "16j", 0.0739, 0.2977, 0.1938], ["H", "16j", 0.0992, 0.2789, 0.6444], ["H", "16j", 0.1904, 0.3231, 0.8643], ["Cl", "4e", 0, 0, 0.2073]], "relaxed_in": "r²SCAN+rVV10", "starting_structure": "a calculated one from the Materials Project"}, "ground_state": {"method": "r²SCAN+rVV10", "program": "dft", "energy_above_hull_meV_per_atom": 48, "magnetic_order": "ferromagnetic", "kind_of_order_is_decided_in_this_method": false}, "notes_on_the_results": {"notes": ["By Löwdin's projections, Cl's p orbital along the axis of Vzz holds 1.73 electrons, and the two across it 1.91 each on average. These counts move charge from anions to cations, so they compare only between sites with like neighbours, and to about 0.03 electron. In our tests an imbalance of under 0.2 electron followed the gradient poorly.", "Where the asymmetry is near 1, Vzz's sign and axis say little.", "The remaining notes are on the crystal's structure and ground state.", "The magnetic order is undecided, since the lowest states are too close to rank with confidence. The spins lie 8.9 Å or more apart and hardly couple, so they would be paramagnetic at all but the lowest temperatures.", "The gap depends on the order: in r²SCAN+rVV10 and on the same k-points, another state, with opposed spins and no net moment, has a gap that is 0.09 eV wider."]}, "run_times": {"this_property": ["r²SCAN+rVV10 single point with electric field gradients (55 atoms, 72 k-points, spin-polarised): 38 s on 16 vCPUs (AMD EPYC).", "r²SCAN+rVV10 single point (55 atoms, 72 k-points, spin-polarised): 44 s on 16 vCPUs (AMD EPYC).", "Together these used 22 vCPU-minutes."]}}